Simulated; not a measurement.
{"formula": "NaLa2TaO6", "space_group": "P2_1/c", "property": "band gap", "method": {"name": "HSE06, without phonons or spin–orbit coupling, but for the values that name the coupling", "program": "dft"}, "notes": ["HSE06's band edges were sought on its k-mesh, at points where the ground state's bands lie at or near their edges, and where its own levels pointed to a narrower gap. So a place that symmetry doesn't fix is usually taken from those bands, and is only rough.", "The change that spin–orbit coupling makes to the gap is from HSE06 made self-consistent with it.", "Coordinates of k are in the reciprocal axes of the conventional cell."], "structure": {"cell": {"a": 5.692, "b": 5.975, "c": 9.882, "beta": 124.32}, "sites": [["Na", "2a", 0, 0, 0], ["La", "4e", 0.2293, 0.0587, 0.7456], ["Ta", "2d", 0.5, 0, 0.5], ["O", "4e", 0.1634, 0.1753, 0.4489], ["O", "4e", 0.2615, 0.7226, 0.4304], ["O", "4e", 0.3884, 0.0521, 0.2718]], "relaxed_in": "r²SCAN", "starting_structure": "a calculated one from the Materials Project"}, "values": {"band_gap_eV": 5.7, "gap_type": "indirect", "valence_top_at": "near k = (0.2, 0.43, −0.03)", "conduction_bottom_at": "zone-boundary point k = (0.5, 0, 0)", "least_direct_gap_eV": 5.86, "least_direct_gap_at": "zone-boundary point k = (0.5, 0, 0)", "band_gap_with_spin_orbit_eV": 5.69, "least_direct_gap_with_spin_orbit_eV": 5.83}, "ground_state": {"method": "r²SCAN", "program": "dft", "energy_above_hull_meV_per_atom": 0, "band_gap_eV": 4.54, "band_gap_with_spin_orbit_eV": 4.53, "magnetic_order": "none"}, "notes_on_the_results": {"on_the_method": {"known_error": "In our tests on 35 oxides of early transition metals to which it gave over 4 eV, HSE06's gap was always wider than the measured one, mostly an edge of absorption, by 1.0 eV on average."}}, "run_times": {"this_property": ["HSE06 single point with band energies, 2 runs (20 atoms): 15 s (18 k-points, bands at 2 k-points) and 21 s (24 k-points, bands at 8 k-points) on 16 vCPUs (AMD EPYC).", "HSE06+SOC single point with band energies (20 atoms, 18 k-points, bands at 2 k-points): 2.0 min on 32 vCPUs (Intel Xeon).", "Together these used 73 vCPU-minutes."]}}